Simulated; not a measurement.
{"formula": "YZrGa4", "space_group": "Immm", "property": "Bader charges", "method": {"name": "r²SCAN, with Bader's analysis of the density", "program": "our DFT code", "known_error": "In our tests on over 100 crystals, our DFT code's and VASP's mean charges of an element differed by 0.01 e in the median, and by about 0.3 e at most, in perchlorates, where our DFT code's match a calculation with all the electrons."}, "notes": ["A Bader charge is not an oxidation state: in a salt it's usually smaller, and in an alloy it also counts how the atoms share the space.", "Our own script averages the atoms' charges, and gives any maximum of the density on a bond between two like atoms of a non-metal or metalloid to those atoms.", "Electrons between the atoms, as in an electride, count as an atom's unless the density has a maximum there."], "structure": {"cell": {"a": 4.118, "b": 7.166, "c": 7.764}, "sites": [["Y", "2a", 0, 0, 0], ["Zr", "2c", 0.5, 0.5, 0], ["Ga", "8l", 0, 0.334, 0.2475]], "relaxed_in": "r²SCAN", "starting_structure": "a calculated one from the Alexandria database"}, "values": {"mean_charges_e": {"Y": 1.6, "Zr": 1.44, "Ga": -0.76}, "mean_basin_volumes_Å3": {"Y": 15.8, "Zr": 17.1, "Ga": 20.4}}, "ground_state": {"method": "r²SCAN", "program": "our DFT code", "energy_above_hull_meV_per_atom": 62, "magnetic_order": "none"}, "run_times": {"this_property": ["Our DFT code, r²SCAN single point with Bader charges (6 atoms, 768 k-points): 17 s on 4 vCPUs (AMD EPYC)."]}}